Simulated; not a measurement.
{"formula": "ZnO", "space_group": "P6_3mc", "property": "piezoelectric response", "method": {"name": "r²SCAN, from the Berry phases and stresses of strained cells, the Born charges and the vibrations at Γ, at 0 K", "program": "dft", "known_error": "In our tests of r²SCAN on three crystals like wurtzite, d₃₃ was 2 to 20% from the measured one, and a soft crystal's coefficients, or those whose electrons' and atoms' parts largely cancel, can be much further off."}, "notes": ["The coefficients are the independent ones of one domain, in Voigt's notation, with x along a and y in the plane of a and b. e is for a held strain, and d for a free crystal.", "The remaining notes are on the crystal's structure and ground state.", "The gap of an oxide of Zn, Cd, In or tetravalent Sn in r²SCAN is often half the real one."], "values": {"largest_longitudinal_e_C_per_m2": 1.29, "largest_longitudinal_d_pC_per_N": 12.0, "largest_shear_d_pC_per_N": 16.7, "size_of_hydrostatic_d_pC_per_N": 0.1, "largest_longitudinal_g_mV_m_per_N": 110, "largest_thickness_coupling_k2_percent": 8.1, "largest_shear_thickness_coupling_k2_percent": 14.5, "largest_clamped_film_e31f_C_per_m2": 1.31, "largest_harvesting_figure_GPa": 18.5, "e_C_per_m2": {"e15": -0.5, "e31": -0.65, "e33": 1.29}, "d_pC_per_N": {"d15": -13.3, "d31": -5.9, "d33": 12.0}, "elastic_constants_GPa": {"C11": 210, "C12": 129, "C13": 114, "C33": 220, "C44": 38.0}}, "measured": ["The measured piezoelectric coefficient d₃₃ is 12.4 pC/N, on a single crystal (quoted by Zhao et al., Nano Letters, 2004).", "Measured: C11 209.7 GPa (zincite, single crystal, 298 K).", "Measured: C11 209.7 GPa (single crystal).", "Measured: C12 119.7 GPa (wurtzite).", "Measured: C12 121.1 GPa (single crystal).", "Measured: C12 121.1 GPa (single crystal, 300 K).", "Measured: C13 105 GPa (wurtzite).", "Measured: C13 105.1 GPa (single crystal).", "Measured: C13 105.1 GPa (zincite, single crystal, 298 K).", "Measured: C33 209.5 GPa (wurtzite, 298 K).", "Measured: C33 218 GPa (zincite, single crystal, 298 K).", "Measured: C33 210.9 GPa (zincite, single crystal, 298 K).", "Measured: C44 42.5 GPa (hexagonal, single crystal, 293 K).", "Measured: C44 42 GPa (wurtzite).", "Measured: piezoelectric coefficient d15 -12 pC/N (hexagonal, single crystal, 298 K).", "Measured: piezoelectric coefficient d15 -8.3 pC/N (hexagonal).", "Measured: piezoelectric coefficient d15 -12 pC/N (wurtzite, single crystal).", "Measured: piezoelectric coefficient d31 -5.12 pC/N (zincite).", "Measured: piezoelectric coefficient d31 -5.1 pC/N (hexagonal).", "Measured: piezoelectric coefficient d31 -5 pC/N (303 K).", "Measured: piezoelectric coefficient d33 12 pC/N (wurtzite, single crystal).", "Measured: piezoelectric coefficient e15 -0.48 C/m² (wurtzite).", "Measured: piezoelectric coefficient e15 -0.48 C/m² (bulk).", "Measured: piezoelectric coefficient e31 -0.573 C/m² (wurtzite).", "Measured: piezoelectric coefficient e31 -0.61 C/m² (298 K).", "Measured: piezoelectric coefficient e33 1.32 C/m² (wurtzite)."], "structure": {"cell": {"a": 3.236, "c": 5.21}, "sites": [["Zn", "2b", "1/3", "2/3", 0], ["O", "2b", "1/3", "2/3", 0.3798]], "relaxed_in": "r²SCAN", "starting_structure": "a measured one from the Crystallography Open Database"}, "ground_state": {"method": "r²SCAN", "program": "dft", "energy_above_hull_meV_per_atom": 0, "magnetic_order": "none"}, "notes_on_the_results": {"notes": ["The longitudinal e is largest in size along c, at +1.29 C/m². Of that, −0.69 comes from the electrons with the atoms held, and +1.98 from the atoms' shifts, which follow the vibration at 375 cm⁻¹ (80% O and 20% Zn, by kinetic energy).", "A plate's most nearly longitudinal thickness vibration has a coupling k² of up to 8.1%, with the plate's normal along c. Along it, the static permittivity with the cell held is 9.7, and the stiffness against stretching is 220 GPa. A shear thickness vibration's k² is up to 14.5%, with the normal along any direction 33° from c.", "In a film that its substrate holds in the plane, the transverse coefficient e₃₁,f, which is the charge on its faces for a stretch in the plane, is up to 1.31 C/m² in size, with the film's normal along c. The harvesting figure e₃₁,f²/ε is up to 18.5 GPa, with the normal along c, where the film's relative permittivity is 10.5.", "In size, the largest longitudinal d is 12.0 pC/N, along c. The largest voltage coefficient g of a plate with electrodes on its faces, which is d over the free crystal's permittivity, both along its normal, is 110 mV m/N, along c. The largest shear coefficient of any cut is 16.7 pC/N in size, with the field along any direction 31° from c, and the shear in a plane that contains the field. The hydrostatic coefficient, which is the polarisation that an equal pressure on all sides gives, is 0.1 pC/N in size. For a field along the polar axis, in whichever sense gives the larger result, the least of the three principal strain coefficients is −5.9 pC/N."]}, "run_times": {"this_property": ["r²SCAN DFPT Γ-point phonons, permittivity and Born charges with their ground state (4 atoms, 600 k-points, 1,568-point k-mesh for the field's response in a reduced basis): 2.0 min on 4 vCPUs (Intel Xeon).", "r²SCAN single point with Berry-phase polarisation, 5 runs (4 atoms, 700 k-points): 4 to 10 s each on 4 vCPUs (AMD EPYC), summing to 34 s.", "Together these used 10 vCPU-minutes."]}}